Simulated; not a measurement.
{"formula": "Mg2Cd2TeSe3", "space_group": "C2", "property": "point defect", "of": {"defect": "Te vacancy"}, "method": {"name": "HSE06 supercell at one k-point, with the atoms held where r²SCAN+rVV10 left them after a search in PBEsol, and corrected for its size", "program": "VASP 6.6.1, with our DFT code for the band gap and the permittivities, and pydefect 0.10.1 for the correction", "known_error": "Seven anion vacancies' levels were 0.5 eV from measured ones on average."}, "notes": ["Charges from +2 to 0 were calculated, in a supercell of 48 atoms whose images lie 11.5 Å apart. There, at one mean-value k-point, away from Γ, VASP relaxed seven defect structures with PBEsol, and then, with r²SCAN+rVV10, the best at each charge that the defect held. A relaxation stops, often at its first step in the second functional, once it is predicted to gain under 4 meV more in the first or 8 meV in the second, and that gain is counted. One that runs out of steps may have up to 50 meV left. The size correction (after Kumagai and Oba) uses a static permittivity of 8.2 to 8.3 by axis.", "The remaining notes are on the crystal's structure and ground state.", "The gap in r²SCAN+rVV10 is typically 20 to 30% too narrow, by our tests.", "With spin–orbit coupling a gap in r²SCAN+rVV10 is usually too narrow, so it needn't be nearer the real one than the gap without."], "caution": "Some of these results are doubtful; see the notes after them.", "values": {"host_band_gap_eV": 2.38, "stable_charges": [2, 0], "further_charges_may_be_stable": true, "transition_levels": [{"charges": "+2/0", "above_valence_band_eV": 1.35, "below_conduction_band_eV": 1.04}]}, "structure": {"cell": {"a": 13.672, "b": 6.128, "c": 6.129, "beta": 116.44}, "sites": [["Mg", "4c", 0.132, 0, 0.3975], ["Cd", "4c", 0.128, 0.4753, 0.8691], ["Te", "2a", 0, 0.7496, 0], ["Se", "2b", 0, 0.2245, 0.5], ["Se", "4c", 0.25, 0.2359, 0.2595]], "relaxed_in": "r²SCAN+rVV10", "starting_structure": "a calculated one from the Open Quantum Materials Database"}, "ground_state": {"method": "r²SCAN+rVV10", "program": "our DFT code", "energy_above_hull_meV_per_atom": 49, "magnetic_order": "none"}, "notes_on_the_results": {"notes": ["VASP then ran HSE06 on three of the defect's structures and on the perfect cell, with the atoms held. Those are the states that were stable in r²SCAN or might become so, and the hybrid hasn't tested any other charge. The valence-band top is the perfect cell's highest level, moved by r²SCAN's step from its k-point to the true top, and the gap of 2.4 eV is HSE06's by our DFT code. These values leave out spin–orbit coupling, which narrows the ground state's gap by 0.15 eV.", "As the Fermi level rises through the gap, the defect's charge goes from +2 to 0. (+2/0) lies 1.35 eV above the valence-band top and 1.04 eV below the conduction-band bottom. It takes more than one electron at once (negative U), and there the charge +1 lies 0.40 eV higher. No negative state was found to be stable in the gap.", "Counting from the valence-band top, the study from r²SCAN+rVV10's energies, in the same gap, has (+2/0) at 1.15 eV.", "At a charge of +2, its 2 nearest Mg (at first 2.76 Å away) move about 0.5 Å outwards, and its 2 nearest Cd (at first 2.79 Å away) move about 0.6 Å outwards. At a charge of 0, its 2 nearest Mg (at first 2.76 Å away) move about 0.05 Å outwards, and its 2 nearest Cd (at first 2.79 Å away) move about 0.8 Å inwards.", "No run was made at a negative charge, since the search stops where PBEsol shows no level of the defect's own for more electrons, so such a state isn't ruled out."]}, "run_times": {"this_property": ["Our DFT code, r²SCAN single point, 2 runs (8 atoms): 8 s (36 k-points) and 30 s (200 k-points) on 4 vCPUs.", "Our DFT code, r²SCAN single point with band energies (8 atoms, 36 k-points, bands at 106 k-points): 9 s on 16 vCPUs (AMD EPYC).", "Our DFT code, r²SCAN single point with band energies, 2 runs (8 atoms): 8 s (75 k-points, bands at 4 k-points) and 13 s (36 k-points, bands at 5 k-points) on 4 vCPUs.", "Our DFT code, HSE06 single point (8 atoms, 48 k-points): 44 s on 16 vCPUs (AMD EPYC).", "Our DFT code, r²SCAN DFPT Γ-point phonons, permittivity and Born charges with their ground state (8 atoms, 72 k-points, 7×7×7 k-mesh for the density and further k-points of its own for the field's response): 2.6 min on 16 vCPUs (AMD EPYC).", "pydefect, finite-size charge corrections, 8 runs: 2 to 4 s each on 4 vCPUs (AMD EPYC), summing to 20 s.", "Its runs, timed or not, include those on the perfect crystal, and the semilocal search for the defect's structures."]}}